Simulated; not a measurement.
{"formula": "Li6Sr3Ta2O11", "space_group": "Pmma", "property": "elastic stiffness", "method": {"name": "r²SCAN, from the stresses under strains of about 1% with the atoms relaxed, at 0 K", "program": "dft", "known_error": "In our tests of r²SCAN on semiconductors and insulators without moments, the bulk modulus was typically 6% from the measured one (167 crystals), and the shear modulus 4%, mostly too high (57)."}, "notes": ["The constants are the independent ones, in Voigt's notation, with x along a and y in the plane of a and b.", "The first three moduli are a polycrystal's, as Hill's means of Reuss's and Voigt's bounds, and they give the sound speeds and the Debye temperature. The hydrostatic bulk modulus is a single crystal's, in the limit of zero pressure. The minimum conductivity is Cahill's estimate of what vibrations alone would carry in the same solid fully disordered, at high temperature, and isn't the crystal's.", "An elastically stable crystal can still have unstable vibrations.", "The values leave out spin–orbit coupling.", "The remaining notes are on the crystal's structure and ground state.", "In a wide-gap oxide of Ti, V, Nb, Ta, Mo or W, the gap in r²SCAN is typically 0 to 15% below the measured edge of absorption, by our tests."], "values": {"bulk_modulus_GPa": 102, "shear_modulus_GPa": 58.6, "young_modulus_GPa": 148, "poisson_ratio": 0.26, "elastically_stable": true, "elastic_constants_GPa": {"C11": 195, "C12": 52.9, "C13": 58.9, "C22": 196, "C23": 61.3, "C33": 183, "C44": 45.7, "C55": 61.6, "C66": 55.2}, "density_g_per_cm3": 5.47, "hydrostatic_bulk_modulus_GPa": 102, "bulk_modulus_bounds_GPa": [102, 102], "shear_modulus_bounds_GPa": [57.9, 59.2], "universal_anisotropy_index": 0.11, "bulk_over_shear_modulus": 1.75, "young_moduli_along_x_y_z_GPa": [170, 169, 154], "linear_compressibilities_along_x_y_z_per_TPa": [3.25, 3.19, 3.35], "longitudinal_sound_speed_km_per_s": 5.74, "transverse_sound_speed_km_per_s": 3.27, "mean_sound_speed_km_per_s": 3.64, "debye_temperature_K": 478, "minimum_lattice_thermal_conductivity_W_per_m_K": 1.3}, "structure": {"cell": {"a": 10.566, "b": 8.329, "c": 5.816}, "sites": [["Li", "4g", 0, 0.3561, 0], ["Li", "4k", 0.25, 0.1457, 0.15], ["Li", "4k", 0.25, 0.315, 0.7813], ["Sr", "2e", 0.25, 0, 0.6166], ["Sr", "4h", 0, 0.2633, 0.5], ["Ta", "2a", 0, 0, 0], ["Ta", "2f", 0.25, 0.5, 0.2616], ["O", "2f", 0.25, 0.5, 0.9414], ["O", "4i", 0.1071, 0, 0.2813], ["O", "4j", 0.061, 0.5, 0.2511], ["O", "4k", 0.25, 0.3014, 0.4297], ["O", "8l", 0.1105, 0.1739, 0.8684]], "relaxed_in": "r²SCAN", "starting_structure": "a measured one from the Crystallography Open Database"}, "ground_state": {"method": "r²SCAN", "program": "dft", "energy_above_hull_meV_per_atom": 0, "magnetic_order": "none"}, "run_times": {"this_property": ["r²SCAN relaxation in a fixed cell for the elastic constants, 7 runs (44 atoms, 54 k-points): from 22 s (4 steps) to 52 s (6 steps) on 16 vCPUs, summing to 4.6 min."]}}